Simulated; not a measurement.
{"material": "amorphous SiO₂/largely crystalline HfO₂ with an oxide layer of 50% Ag and 50% Ba", "family": "dipole layers between amorphous silica and largely crystalline hafnia", "design": {"dopant": "Ag", "codopant": "Ba", "share": 50}, "added_cations_1e14_per_cm2": {"Ag": 3.63, "Ba": 3.63}, "method": "Learned potentials made this structure. NEP89 quenched the two films, and PET-MAD relaxed them, and then, with every mass set to 25 u, melted the middle of the stack at 5000 K, held it at 3200 K for 4.5 ps, cooled it to 1400 K in 9 ps and then to 100 K, and relaxed it. r²SCAN at 500 eV (PAW, Γ point, dipole correction) then relaxed it for up to 12 steps, towards 0.12 eV/Å. Atoms tagged 0 stayed where the potentials put them, and those tagged 2 moved as one body. The undoped stacks' and crystalline oxides' values were calculated beforehand in the DFT code, with the same PAW files. A threshold shift is the vacuum step of a blank, which is the same stack with a layer of HfO₂, less this stack's.", "check_against_measurements": "This method missed its check: for six elements, differences between mean shifts were 0.32 V off, where 0.25 was allowed and predicting no change gives 0.44. That supports a large change's direction, and not its size. The other quantities are unchecked. No measured shift was compared for Ag. No measured shift was compared for Ba.", "limits": "There is no silicon channel, gate metal or fixed charge, and the layer was put at the interface by hand. The potentials have no explicit long-range electrostatics. PET-MAD's energies favour large dipoles more than r²SCAN's do, so it probably exaggerates differences between layers. The slab's free faces can set its gap. The melt's height is fixed by an assumed volume for each oxide, which the added thickness mostly repeats.", "note": "This is one small glass. Its step scatters from glass to glass by 0.6 to 1.2 V, depending on the layer, so only the mean of many is a prediction. A state's shares are as the DFT code divides it among the atoms, and another division would give other shares.", "zero_of_the_shifts": "The blank only adds HfO₂ to HfO₂, which should shift nothing, yet its vacuum step lies 0.26 ± 0.05 V from that of the stack with no layer, for an unknown cause. So the zero of these shifts is unsure by about that much, and those from the blank were mostly more negative than the measured ones.", "threshold_shift_of_all_cells_V": {"mean": -1.157, "standard_error": 0.089, "cells": 121, "mean_from_the_stack_with_no_layer": -0.899}, "r2SCAN": {"vacuum_step_hafnia_less_silica_eV": -1.718, "slab_gap_eV": 2.487, "highest_filled_state_shares": {"Si": 0.03, "O": 0.83, "Hf": 0.0, "Ba": 0.0, "Ag": 0.13}, "lowest_empty_state_shares": {"Si": 0.0, "O": 0.47, "Hf": 0.48, "Ba": 0.01, "Ag": 0.04}, "threshold_shift_V": 0.19, "largest_force_left_eV_per_angstrom": 0.101, "dopants": {"Ag": {"effective_coordination_number": 3.0, "oxygen_bond_angstrom": 2.274, "share_of_its_oxygens_on_Si": 0.33, "share_of_its_oxygens_on_Hf": 0.75}, "Ba": {"effective_coordination_number": 5.83, "oxygen_bond_angstrom": 2.727, "share_of_its_oxygens_on_Si": 0.52, "share_of_its_oxygens_on_Hf": 0.61}}, "Si_O_Si_bridges": 43, "oxygens_on_one_Si": 10, "O_O_bonds": 0}, "structure_from_the_learned_potentials": {"cell_angstrom": [10.5, 10.5, 29.0], "elements": "Si O O O O O O O O O Si O Si O O Si Si Si O O O O Si O O O O O Si O O Si O O O Si Si O O O O O O O O Si O Si O O Si Si Si O Si Si Si Si O O Si O O Si O O O Si O O Si O O O Hf Hf Hf O O Hf Hf O O O O Hf O O O Hf O O Hf O O O Hf O O Hf Hf Hf O Hf O O O O Hf O Hf O O O Hf Hf O O O O Hf O Hf O Hf O O O O Hf O O O O O O O Hf O O O O Hf Hf O Ba Ag O O Ag Ba O O O Ag Ag Ba Ba", "tags": "10111111100010110000100100100100111111000100100010111111100011001100011121121111111122221112121212122121122122222111212221212212122211211121122211111111111111", "positions_angstrom": [[6.645, 4.665, 11.9], [1.604, 3.578, 8.555], [8.934, 1.691, 9.565], [0.201, 3.323, 10.805], [5.795, 5.333, 13.063], [8.124, 9.691, 9.757], [7.032, 0.452, 11.769], [5.982, 4.775, 10.38], [5.483, 9.37, 10.429], [5.848, 6.997, 8.918], [1.526, 3.075, 7.022], [8.261, 9.441, 5.291], [7.734, 1.653, 12.596], [1.726, 1.472, 6.957], [9.97, 7.325, 11.788], [0.652, 8.095, 12.661], [8.939, 3.014, 5.937], [4.393, 4.19, 6.964], [9.164, 0.213, 7.414], [5.529, 4.785, 5.906], [4.406, 1.277, 10.212], [5.599, 0.946, 6.12], [9.341, 0.075, 5.797], [2.056, 7.502, 12.064], [7.541, 5.536, 7.476], [2.897, 3.779, 6.359], [3.889, 1.243, 15.493], [0.413, 10.182, 5.535], [8.28, 0.438, 8.735], [0.809, 9.642, 12.2], [4.138, 5.215, 8.197], [7.196, 8.347, 5.923], [1.513, 5.499, 10.396], [7.452, 8.212, 11.723], [0.73, 0.821, 10.321], [10.039, 1.822, 10.709], [1.787, 10.498, 11.24], [4.741, 2.578, 12.589], [1.435, 9.415, 7.775], [3.192, 10.084, 5.886], [8.231, 4.339, 5.234], [9.36, 1.656, 12.195], [5.116, 2.912, 7.66], [6.744, 0.899, 8.45], [8.448, 6.842, 9.633], [7.1, 5.345, 5.916], [7.702, 2.66, 6.961], [7.386, 6.855, 8.419], [2.869, 9.699, 10.309], [7.171, 6.848, 5.236], [1.578, 3.894, 10.1], [4.941, 5.766, 9.558], [3.458, 0.236, 16.693], [8.075, 5.587, 11.873], [4.311, 10.245, 9.708], [8.491, 7.029, 11.235], [6.993, 9.581, 10.928], [1.708, 10.411, 6.518], [7.702, 8.119, 7.453], [9.097, 1.572, 5.146], [3.752, 2.086, 11.48], [2.3, 5.104, 12.918], [4.488, 10.1, 8.116], [6.295, 1.896, 7.258], [0.357, 7.912, 14.207], [2.596, 1.086, 12.124], [5.653, 8.899, 5.941], [4.717, 10.113, 6.506], [10.487, 3.394, 6.448], [2.907, 3.316, 10.777], [2.534, 6.022, 11.621], [3.901, 6.254, 10.714], [4.786, 5.968, 23.854], [3.689, 5.777, 19.6], [6.002, 0.937, 15.517], [6.224, 9.471, 22.328], [7.99, 3.051, 16.568], [4.53, 6.653, 15.982], [3.67, 9.776, 20.04], [9.012, 10.347, 20.17], [3.449, 7.816, 19.851], [9.616, 0.894, 18.731], [7.452, 1.066, 16.89], [7.219, 7.53, 17.261], [2.344, 5.97, 23.803], [0.974, 2.47, 22.322], [10.036, 9.47, 23.854], [5.11, 0.721, 22.036], [5.167, 7.946, 18.724], [7.097, 7.704, 19.472], [8.888, 8.716, 19.036], [10.358, 7.72, 22.04], [5.243, 8.342, 16.659], [5.111, 7.719, 22.041], [9.135, 3.564, 18.448], [10.36, 4.221, 22.038], [2.442, 4.28, 19.693], [2.344, 2.47, 23.796], [6.879, 9.558, 20.255], [8.89, 4.219, 23.431], [6.227, 2.47, 22.332], [7.608, 4.285, 19.724], [10.036, 5.97, 23.854], [0.107, 7.493, 19.299], [8.794, 4.763, 15.66], [5.11, 4.219, 22.04], [2.386, 0.718, 21.84], [8.745, 6.188, 19.252], [0.975, 5.971, 22.328], [2.344, 9.474, 23.801], [3.638, 4.218, 23.428], [7.595, 2.473, 23.81], [7.638, 4.216, 21.847], [3.737, 2.679, 19.658], [0.253, 2.49, 18.034], [8.55, 6.055, 17.181], [7.638, 0.725, 21.847], [0.969, 5.89, 20.238], [7.637, 7.72, 21.846], [4.785, 9.469, 23.852], [3.638, 0.718, 23.426], [6.649, 2.654, 20.209], [6.224, 5.969, 22.33], [7.036, 4.57, 17.754], [3.639, 7.718, 23.43], [7.594, 9.473, 23.801], [9.929, 2.199, 16.25], [2.388, 4.222, 21.842], [0.412, 9.421, 20.3], [8.889, 7.719, 23.43], [10.038, 2.468, 23.851], [10.358, 0.719, 22.036], [7.597, 1.281, 14.144], [6.421, 5.915, 20.246], [4.785, 2.467, 23.854], [1.142, 2.361, 20.101], [1.964, 7.871, 18.61], [2.78, 1.008, 19.765], [7.595, 5.971, 23.803], [2.301, 0.828, 17.733], [10.228, 7.122, 17.297], [2.387, 7.72, 21.846], [0.975, 9.47, 22.326], [8.89, 0.719, 23.431], [6.212, 9.334, 15.181], [9.279, 10.004, 16.193], [1.792, 7.667, 8.874], [1.577, 4.006, 17.916], [7.353, 3.197, 12.19], [4.928, 5.298, 17.817], [10.09, 4.371, 13.339], [6.206, 2.955, 15.666], [3.256, 9.176, 16.262], [4.996, 0.016, 17.326], [6.11, 7.377, 13.898], [5.915, 1.006, 19.07], [1.951, 6.992, 15.997], [4.141, 3.995, 14.532]]}, "structure_after_r2SCAN": {"cell_angstrom": [10.5, 10.5, 29.0], "elements": "Si O O O O O O O O O Si O Si O O Si Si Si O O O O Si O O O O O Si O O Si O O O Si Si O O O O O O O O Si O Si O O Si Si Si O Si Si Si Si O O Si O O Si O O O Si O O Si O O O Hf Hf Hf O O Hf Hf O O O O Hf O O O Hf O O Hf O O O Hf O O Hf Hf Hf O Hf O O O O Hf O Hf O O O Hf Hf O O O O Hf O Hf O Hf O O O O Hf O O O O O O O Hf O O O O Hf Hf O Ba Ag O O Ag Ba O O O Ag Ag Ba Ba", "tags": "10111111100010110000100100100100111111000100100010111111100011001100011121121111111122221112121212122121122122222111212221212212122211211121122211111111111111", "positions_angstrom": [[6.707, 4.643, 11.816], [1.604, 3.578, 8.555], [8.955, 1.716, 9.508], [0.223, 3.383, 10.722], [5.852, 5.276, 12.986], [8.165, 9.704, 9.766], [7.109, 0.457, 11.799], [6.017, 4.758, 10.312], [5.526, 9.417, 10.443], [5.848, 6.997, 8.918], [1.526, 3.075, 7.022], [8.261, 9.441, 5.291], [7.883, 1.689, 12.508], [1.726, 1.472, 6.957], [10.019, 7.345, 11.699], [0.654, 8.19, 12.549], [8.939, 3.014, 5.937], [4.393, 4.19, 6.964], [9.164, 0.213, 7.414], [5.529, 4.785, 5.906], [4.42, 1.314, 10.148], [5.599, 0.946, 6.12], [9.341, 0.075, 5.797], [2.088, 7.569, 12.065], [7.541, 5.536, 7.476], [2.897, 3.779, 6.359], [4.077, 1.292, 15.224], [0.413, 10.182, 5.535], [8.28, 0.438, 8.735], [0.79, 9.712, 12.026], [4.138, 5.215, 8.197], [7.196, 8.347, 5.923], [1.555, 5.562, 10.384], [7.499, 8.227, 11.711], [0.839, 0.919, 10.172], [10.115, 1.865, 10.591], [1.831, 10.564, 11.135], [4.829, 2.608, 12.494], [1.435, 9.415, 7.775], [3.192, 10.084, 5.886], [8.231, 4.339, 5.234], [9.486, 1.645, 12.082], [5.116, 2.912, 7.66], [6.744, 0.899, 8.45], [8.472, 6.858, 9.602], [7.1, 5.345, 5.916], [7.702, 2.66, 6.961], [7.386, 6.855, 8.419], [2.916, 9.705, 10.285], [7.171, 6.848, 5.236], [1.623, 3.954, 10.077], [4.955, 5.761, 9.543], [3.625, 0.243, 16.368], [8.113, 5.605, 11.817], [4.347, 10.264, 9.7], [8.524, 7.045, 11.197], [7.038, 9.604, 10.935], [1.708, 10.411, 6.518], [7.702, 8.119, 7.453], [9.097, 1.572, 5.146], [3.799, 2.125, 11.425], [2.373, 5.196, 12.917], [4.488, 10.1, 8.116], [6.295, 1.896, 7.258], [0.325, 8.101, 14.097], [2.635, 1.127, 12.06], [5.653, 8.899, 5.941], [4.717, 10.113, 6.506], [10.487, 3.394, 6.448], [2.944, 3.381, 10.768], [2.585, 6.095, 11.602], [3.954, 6.287, 10.715], [5.198, 5.957, 23.519], [4.044, 5.723, 19.278], [6.183, 1.018, 15.367], [6.637, 9.46, 21.993], [8.258, 3.045, 16.291], [4.8, 6.728, 15.709], [3.973, 9.732, 19.709], [9.404, 10.322, 19.85], [3.781, 7.763, 19.52], [9.97, 0.855, 18.4], [7.647, 1.118, 16.731], [7.541, 7.587, 16.936], [2.756, 5.959, 23.468], [1.387, 2.459, 21.988], [10.449, 9.459, 23.519], [5.522, 0.71, 21.702], [5.509, 7.94, 18.428], [7.455, 7.703, 19.148], [9.261, 8.698, 18.718], [10.771, 7.709, 21.705], [5.496, 8.411, 16.399], [5.523, 7.708, 21.706], [9.462, 3.502, 18.134], [10.772, 4.21, 21.703], [2.788, 4.228, 19.335], [2.756, 2.459, 23.461], [7.251, 9.543, 19.932], [9.303, 4.208, 23.096], [6.64, 2.459, 21.998], [7.99, 4.276, 19.403], [10.449, 5.958, 23.519], [0.477, 7.466, 18.931], [9.039, 4.782, 15.365], [5.522, 4.208, 21.705], [2.798, 0.707, 21.506], [9.117, 6.179, 18.911], [1.388, 5.96, 21.993], [2.757, 9.463, 23.466], [4.05, 4.206, 23.094], [8.008, 2.462, 23.475], [8.05, 4.204, 21.512], [4.059, 2.608, 19.276], [0.58, 2.434, 17.655], [8.851, 6.093, 16.851], [8.05, 0.714, 21.512], [1.355, 5.882, 19.895], [8.049, 7.709, 21.511], [5.198, 9.458, 23.517], [4.051, 0.707, 23.091], [7.025, 2.656, 19.892], [6.637, 5.958, 21.995], [7.39, 4.616, 17.461], [4.052, 7.707, 23.095], [8.007, 9.462, 23.466], [10.185, 2.202, 15.914], [2.8, 4.21, 21.507], [0.818, 9.411, 19.954], [9.302, 7.708, 23.095], [10.451, 2.457, 23.516], [10.771, 0.708, 21.701], [7.838, 1.408, 14.078], [6.805, 5.918, 19.921], [5.198, 2.456, 23.52], [1.487, 2.358, 19.786], [2.338, 7.82, 18.233], [3.078, 0.953, 19.413], [8.008, 5.96, 23.468], [2.453, 0.812, 17.4], [10.567, 7.097, 16.957], [2.8, 7.708, 21.511], [1.387, 9.459, 21.991], [9.303, 0.708, 23.096], [6.51, 9.44, 14.996], [9.381, 9.908, 15.871], [1.578, 7.64, 8.818], [1.922, 3.953, 17.55], [7.466, 3.199, 12.054], [5.25, 5.253, 17.471], [10.224, 4.412, 13.167], [6.388, 3.018, 15.505], [3.485, 9.203, 15.876], [5.122, 0.046, 17.09], [6.18, 7.361, 13.73], [6.207, 0.954, 18.831], [2.208, 7.036, 15.549], [4.243, 3.983, 14.474]]}, "run_times": ["melt and quench of 2 cells with the learned potential PET-MAD, 64 runs (158 atoms): 1,926 to 5,491 s each on 4 vCPUs (AMD EPYC, Intel Xeon).", "r²SCAN relaxation, 122 runs (158 atoms): 113 to 1,238 s each on 16 vCPUs (AMD EPYC, Intel Xeon).", "HSE06 single point, 3 runs (158 atoms): 436 to 869 s each on 16 vCPUs (AMD EPYC, Intel Xeon)."]}